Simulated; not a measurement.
{"formula": "ScPtZn2", "space_group": "Fm-3m", "property": "relaxed structure and formation energy", "method": {"name": "r²SCAN", "program": "dft", "known_error": "On alloys and other crystals with few anions or none in our tests, it missed measured formation enthalpies by 0.05 eV per atom and volumes by 1.5% on average. Its competing phases and elements may have used any of our builds. Put on one zero, their energies agreed within 0.13 meV per atom in nine of ten, but about one magnetic run in fifty ended in another state."}, "notes": ["A learned potential took the relaxation's first steps, and DFT finished it. No distortion of lower symmetry was looked for, except any that an order of spins or orbitals brings, so the crystal may be unstable against one.", "The values with spin–orbit coupling rest on a further run, with no atom moved. All the others leave it out.", "The hull is built from a list of measured and predicted phases of these elements, in the same method. Most of those were relaxed by a learned potential and then loosely by DFT, which in a few left the potential's cell as it was.", "In our tests the cohesive energies of 22 transition metals missed by 0.4 eV per atom on average, and a compound carries its elements' errors in proportion.", "The states at the Fermi level are averaged over about 0.1 eV.", "The formation energy is relative to hcp Sc (ferromagnetic in r²SCAN, unlike the real metal; the moments lower that metal by about 40 meV per Sc atom), fcc Pt and hcp Zn.", "The relaxed crystal is itself among the listed phases, one from the Materials Project."], "values": {"formation_energy_eV_per_atom": -0.727, "energy_above_hull_meV_per_atom": 53, "cohesive_energy_eV_per_atom": 3.89, "band_gap_eV": 0.0, "states_at_fermi_level_per_eV_per_atom": 0.32, "unenhanced_sommerfeld_coefficient_mJ_per_K2_per_mol_of_atoms": 0.76, "density_g_per_cm3": 10.1, "volume_Å3_per_atom": 15.24, "magnetic_order": "none", "formation_energy_with_spin_orbit_eV_per_atom": -0.72, "band_gap_with_spin_orbit_eV": 0.0, "states_at_fermi_level_with_spin_orbit_per_eV_per_atom": 0.32, "dimensions_of_bonding": 3, "is_polar": false, "nearest_neighbours_Å": {"Pt–Zn": 2.71, "Sc–Zn": 2.71}, "neighbours": {"Sc": "8 Zn at 2.71 Å and 6 Pt at 3.12 Å", "Pt": "8 Zn at 2.71 Å and 6 Sc at 3.12 Å", "Zn": "4 Sc at 2.71 Å, 4 Pt at 2.71 Å and 6 Zn at 3.12 Å"}, "lowest_mixture_of_other_formulas": [{"formula": "ScPtZn", "space_group": "Cmcm", "share_of_atoms": 0.692, "formation_energy_eV_per_atom": -1.015, "structure_is_from": "the Materials Project"}, {"formula": "Sc2Zn17", "space_group": "R-3m", "share_of_atoms": 0.183, "formation_energy_eV_per_atom": -0.212, "structure_is_by_analogy": true}, {"formula": "Pt2Zn11", "space_group": "I-43m", "share_of_atoms": 0.125, "formation_energy_eV_per_atom": -0.306, "structure_is_by_analogy": true}], "energy_above_that_mixture_meV_per_atom": 53}, "structure": {"cell": {"a": 6.248}, "sites": [["Sc", "4a", 0, 0, 0], ["Pt", "4b", 0.5, 0.5, 0.5], ["Zn", "8c", 0.25, 0.25, 0.25]], "relaxed_in": "r²SCAN", "before_relaxation": {"source": "a calculated one from the Open Quantum Materials Database", "space_group": "Fm-3m", "cell": {"a": 6.298}, "sites": [["Sc", "4a", 0, 0, 0], ["Pt", "4b", 0.5, 0.5, 0.5], ["Zn", "8c", 0.25, 0.25, 0.25]]}}, "notes_on_the_results": {"notes": ["Another structure of this formula, one from OQMD in space group Pmmn, lies 29 meV per atom below the crystal. That structure has a formation energy of −0.756 eV per atom and 15.6 Å³ per atom, and is listed with 8 atoms in its primitive cell. On its own mesh of k-points, that structure's gap is zero in r²SCAN.", "No lower state came from starting with parallel spins."]}, "run_times": {"relaxation_and_ground_state": ["The learned potential PET-MAD, first guess at the structure, which DFT may not use (4 atoms): 16 s on 4 vCPUs (AMD EPYC).", "r²SCAN single point, 4 runs (4 atoms): from 3 s (8×8×8 k-mesh, light settings) to 7 s (8×8×8 k-mesh, spin-polarised, light settings) on 4 vCPUs, summing to 22 s.", "r²SCAN relaxation, 2 runs (4 atoms, 4 steps): 8 s (9×9×9 k-mesh) and 10 s (15×15×15 k-mesh) on 4 vCPUs.", "r²SCAN single point with band energies (4 atoms, 9×9×9 k-mesh, bands at 132 k-points): 6 s on 4 vCPUs (Intel Xeon).", "r²SCAN single point with density of states (4 atoms, 13×13×13 k-mesh): 9 s on 4 vCPUs (AMD EPYC).", "r²SCAN+SOC single point with density of states (4 atoms, 13×13×13 k-mesh): 11 s on 16 vCPUs (AMD EPYC).", "Together these used 7.7 vCPU-minutes."]}}